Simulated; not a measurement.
{"formula": "Ba8Ag2Au", "space_group": "C2/m", "property": "Mössbauer parameters", "of": {"nucleus": "197Au"}, "method": {"name": "r²SCAN", "program": "dft", "known_error": "Those of linear gold(I) were 11 to 38% too small, and those of square-planar gold(III) up to 1.9 mm/s off, most of all where the measured one is near zero. These runs use the DFT code's usual PAW data, as the ground state did."}, "notes": ["The hyperfine field rests on the calculated magnetic order, leaves out its orbital and dipolar parts, which can be as large, and isn't given as a value. It has hardly been tested at this nucleus, and may be several times off.", "Spin–orbit coupling is left out, which can move the gradients at and beside Au. In our tests it moved some heavy elements' by next to nothing, and Bi's in Bi₂Se₃ by over half.", "The gradients are those of the magnetic state, whose order, uneven filling of the orbitals or slight distortion can give a site a gradient or an asymmetry that the structure's symmetry forbids.", "Where the asymmetry is near 1, the signs and Vzz's axis say little.", "The line was fitted to shifts from −1.47 to +2.45 mm/s, so one outside that range may be further off.", "The remaining notes are on the crystal's structure and ground state.", "r²SCAN can give a metal moments that are too large, or that the real one lacks, and can choose the wrong order."], "caution": "The crystal's structure or ground state is in some doubt; see the notes after the results.", "values": {"sites": {"Au": {"isomer_shift_mm_per_s": null, "quadrupole_splitting_mm_per_s": -1.4, "Vzz_1e21_V_per_m2": -11.7, "asymmetry": 0.89, "Vzz_axis": "along b", "contact_hyperfine_field_T": null}}}, "structure": {"cell": {"a": 14.754, "b": 10.092, "c": 8.113, "beta": 108.33}, "sites": [["Ba", "4i", 0.126, 0, 0.7376], ["Ba", "4i", 0.4219, 0, 0.2343], ["Ba", "8j", 0.1491, 0.2131, 0.2414], ["Ag", "4i", 0.3077, 0, 0.5362], ["Au", "2a", 0, 0, 0]], "relaxed_in": "r²SCAN", "starting_structure": "a calculated one from the Alexandria database"}, "ground_state": {"method": "r²SCAN", "program": "dft", "energy_above_hull_meV_per_atom": null, "magnetic_order": "ferromagnetic", "kind_of_order_is_decided_in_this_method": false}, "notes_on_the_results": {"notes": ["The parameters are for atoms at rest. Velocities are for the γ ray of 77.3 keV. The splitting has the sign of eQVzz, for the ground level's tabulated quadrupole moment Q of +547 mb (Stone, IAEA, INDC(NDS)-0833, 2021).", "At Au the isomer shift comes out as +8.63 mm/s.", "At Au the calculation gives a contact hyperfine field of +23.8 T, counted as positive along the crystal's net spin moment.", "The isomer shift is against a source in Pt, from the density at the nucleus by a straight line that is fitted to the measured shifts of 12 sites. It misses those by nearly a fifth of their range, so the shift isn't given as a value.", "The remaining notes are on the crystal's structure and ground state.", "The magnetic order is undecided, since the lowest states are too close to rank with confidence.", "We don't give the energy above the hull, which is in doubt."]}, "run_times": {"this_property": ["r²SCAN single point with electric field gradients (11 atoms, 392 k-points, spin-polarised): 3.7 min on 16 vCPUs (Intel Xeon).", "r²SCAN single point with electric field gradients on a coarser k-mesh as a check (11 atoms, 175 k-points, spin-polarised): 2.7 min on 16 vCPUs (Intel Xeon).", "Together these used 1.7 vCPU-hours."]}}